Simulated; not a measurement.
{"formula": "Cu3O2(AsF6)", "space_group": "C2/m", "property": "surface energy and work function", "of": {"face": "(0 0 1)", "terminations": ["O, with 3 Cu at 0.27 Å beneath it as cut", "F, with 2 F at 0.92 Å beneath it as cut"]}, "method": {"name": "r²SCAN+rVV10 on a slab", "program": "dft", "known_error": "In our r²SCAN tests on four faces of Fe and Ni, work functions were 0.25 to 1.0 eV too low, and Fe's mean surface energy matched measurement; other magnets' are untested."}, "notes": ["The slab was started in the crystal's magnetic order, and no other was tried at the face.", "The surface stress is rough: in our test on one face of a metal, it went from 0.8 to 1.9 N/m with the mesh and the thickness.", "Layers, chains or molecules can stay where the learned potential left them, with forces under the limit, so the outer atoms' moves are unsure.", "The moments are sizes, for each element's outermost atoms, however deep those lie. Each is within a sphere whose radius is about 0.4 of its atom's shortest bond, so a change in that bond at the face changes the value by that alone.", "The cut breaks only long contacts, 12.4 Cu–F (2.50 to 2.55 Å) per nm², for the two new faces together.", "The slab's two sides differ, so its energy and stress are their means, and any pair of numbers is in the order of the terminations.", "The slab is bare and stoichiometric. A learned potential (PET-OMat) chose its cut and starting positions, from which r²SCAN+rVV10 relaxed it, with its middle held. A reconstruction may have been missed, and no other thickness was tried.", "The remaining notes are on the crystal's structure and ground state.", "r²SCAN binds monovalent Cu in oxides too weakly against divalent Cu and the metal, by about 0.1 eV for each Cu atom in our test against measurement. So it makes Cu₂O unstable against CuO and Cu, though the real one is stable.", "Without a U, r²SCAN+rVV10 can turn an insulating oxide or halide with moments into a metal.", "r²SCAN+rVV10 can give a metal moments that are too large, or that the real one lacks, and can choose the wrong order."], "caution": "The crystal's structure or ground state is in some doubt; see the notes after the results.", "values": {"mean_surface_energy_J_per_m2": 0.25, "work_function_eV": [5.29, 7.56], "mean_tensile_surface_stress_averaged_over_directions_N_per_m": 0.1, "outer_atoms_move_out_from_slab_middle_A": [{"O": -0.21}, {"F": -0.29}], "moment_within_spheres_of_topmost_atoms_μB": [{"Cu": 0.32}, {"Cu": 0.52}], "their_moment_within_spheres_in_the_crystal_μB": [{"Cu": 0.43}, {"Cu": 0.43}]}, "structure": {"cell": {"a": 10.561, "b": 6.107, "c": 5.088, "beta": 91.48}, "sites": [["Cu", "2a", 0, 0, 0], ["Cu", "4e", 0.25, 0.25, 0], ["As", "2d", 0, 0.5, 0.5], ["O", "4i", 0.1642, 0, 0.9465], ["F", "4i", 0.4138, 0, 0.1999], ["F", "8j", 0.1001, 0.2985, 0.3813]], "relaxed_in": "r²SCAN+rVV10", "starting_structure": "a calculated one from the Alexandria database", "slab": {"atoms": 36, "thickness_A": 15.3, "surface_cell": {"a": 6.1, "b": 6.1, "gamma": 119.9}}}, "ground_state": {"method": "r²SCAN+rVV10", "program": "dft", "energy_above_hull_meV_per_atom": 166, "magnetic_order": "ferromagnetic", "kind_of_order_is_decided_in_this_method": false}, "notes_on_the_results": {"notes": ["The remaining notes are on the crystal's structure and ground state.", "The magnetic order is undecided, since the lowest states are too close to rank with confidence."]}, "run_times": {"this_property": ["The learned potential PET-OMat, first guess at the structure, which DFT may not use (12 atoms): 9 s on 4 vCPUs (AMD EPYC).", "The learned potential PET-OMat, screening and relaxations of candidate slabs, 3 runs (at most 96 atoms): from 4.0 min (1 face) to 12 min (13 faces) on 16 vCPUs (AMD EPYC), summing to 20 min.", "r²SCAN+rVV10 relaxation in a fixed cell, 4 runs (spin-polarised, cell with vacuum): from 64 s (36 atoms, 36 k-points, 7 steps) to 30 min (72 atoms, 24 k-points, 17 steps) on 16 vCPUs, summing to 49 min.", "r²SCAN+rVV10 single point, 8 runs (spin-polarised): from 59 s (12 atoms, 1,053 k-points) to 13 min (72 atoms, 55 k-points, cell with vacuum) on 16 vCPUs (Intel Xeon), summing to 34 min.", "Together these used 27 vCPU-hours.", "These runs were for 4 cuts of its faces together."]}}